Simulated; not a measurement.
{"formula": "SrCuScTe2Se", "space_group": "Cmcm", "property": "phonon spectrum", "method": {"name": "harmonic phonons by finite displacements in r²SCAN+rVV10", "program": "The DFT code for the forces and phonopy 4.13 for the interpolation, with our own scripts for the force constants and sums", "known_error": "In our tests of r²SCAN on insulators without moments, the highest optical frequency at Γ, without any longitudinal shift, was typically 1.3% from the measured one (91 crystals) and the entropy at 298 K 1.2% (62), with nine in ten within about 6 and 4%, but one soft polar mode was 30% too low."}, "notes": ["The force constants are from frozen waves at 6 distinct wavevectors, on a superlattice that is at least 8 Å across.", "The LO–TO splitting is from Born charges and ε∞ found by perturbation theory with r²SCAN.", "The optical frequencies at Γ are without the shift of the longitudinal modes.", "On a superlattice under 10 Å across the displacements may be off by 5% or more, since it has few of the long waves on which they rest.", "The sums over the modes are given whether or not the crystal survives to each temperature, and leave out anharmonicity and thermal expansion.", "An instability between the calculated wavevectors could be missed, as could a weak one to a uniform strain.", "The Debye temperature is that of a Debye spectrum with the same mean frequency, and can lie far from the usual one, which rests on the sound waves.", "The dispersion's lines are in the reciprocal axes of the conventional cell, and run from Γ up to the wave that doubles the primitive cell. A point with * is interpolated, which is least sure for the lowest branches, and can make a real mode imaginary. At ζ = 0 the longitudinal modes have their shift for that direction. On a superlattice under 10 Å across, a low mode with * can be off by half or more, as one was in our test of HfVGe.", "Wavevectors q are in the reciprocal axes of the conventional cell. After ≡ comes the shortest equivalent one.", "The values leave out spin–orbit coupling.", "The remaining notes are on the crystal's structure and ground state.", "r²SCAN+rVV10 puts Cu's and Ag's filled d levels too high, so such a compound's gap is typically 0.6 to 1.1 eV too narrow, and can close.", "With spin–orbit coupling a gap in r²SCAN+rVV10 is usually too narrow, so it needn't be nearer the real one than the gap without."], "structure": {"cell": {"a": 4.16, "b": 14.126, "c": 10.426}, "sites": [["Sr", "4c", 0, 0.2655, 0.25], ["Cu", "4c", 0, 0.5246, 0.25], ["Sc", "4a", 0, 0, 0], ["Te", "8f", 0, 0.3602, 0.5564], ["Se", "4c", 0, 0.9318, 0.25]], "relaxed_in": "r²SCAN+rVV10", "starting_structure": "a calculated one from the Open Quantum Materials Database"}, "values": {"has_imaginary_modes": false, "highest_frequency_cm-1": 253, "optical_frequencies_at_gamma_cm-1": [55, 57, 59, 61, 71, 72, 76, 79, 87, 91, 96, 97, 101, 105, 109, 112, 119, 131, 146, 147, 155, 156, 157, 160, 161, 162, 165, 165, 176, 181, 207, 223, 235], "highest_longitudinal_frequency_at_gamma_cm-1": 253, "frequencies_at_zone_boundary_cm-1": {"q = (0, 0, 1/2)": [33, 33, 35, 35, 60, 60, 62, 62, 75, 75, 86, 86, 94, 94, 105, 105, 109, 109, 114, 114, 129, 129, 156, 156, 158, 158, 159, 159, 165, 165, 179, 179, 211, 211, 234, 234], "q = (1, 0, 0) ≡ (0, 1, 0)": [43, 45, 51, 53, 53, 55, 57, 61, 62, 71, 81, 82, 83, 92, 100, 105, 108, 111, 112, 123, 136, 148, 149, 151, 157, 158, 159, 159, 160, 163, 170, 176, 181, 209, 235, 251], "q = (1, 0, 1/2) ≡ (0, 1, 1/2)": [49, 49, 49, 49, 56, 56, 60, 60, 69, 69, 85, 85, 96, 96, 103, 103, 105, 105, 115, 115, 128, 128, 152, 152, 156, 156, 159, 159, 166, 166, 179, 179, 199, 199, 244, 244], "q = (1/2, 1/2, 0)": [55, 61, 63, 74, 75, 75, 81, 82, 85, 86, 88, 93, 94, 99, 103, 105, 106, 118, 125, 131, 134, 149, 150, 151, 154, 154, 156, 163, 168, 171, 174, 183, 184, 194, 212, 227], "q = (1/2, 1/2, 1/2)": [64, 64, 67, 67, 72, 72, 83, 83, 90, 90, 93, 93, 97, 97, 106, 106, 111, 111, 124, 124, 137, 137, 152, 152, 154, 154, 167, 167, 168, 168, 182, 182, 184, 184, 220, 220]}, "dispersion_cm-1": {"(ζ, 0, 0)": {"ζ = 0": [0, 0, 0, 55, 57, 59, 61, 71, 72, 76, 79, 87, 91, 96, 97, 103, 105, 109, 112, 119, 131, 146, 147, 155, 156, 159, 161, 162, 165, 165, 171, 176, 207, 223, 231, 235], "ζ = 1/2*": [55, 62, 66, 70, 74, 76, 80, 81, 83, 88, 92, 93, 94, 97, 102, 105, 106, 118, 125, 131, 135, 149, 150, 151, 153, 155, 155, 163, 168, 171, 174, 183, 184, 194, 212, 227], "ζ = 1": [43, 45, 51, 53, 53, 55, 57, 61, 62, 71, 81, 82, 83, 92, 100, 105, 108, 111, 112, 123, 136, 148, 149, 151, 157, 158, 159, 159, 160, 163, 170, 176, 181, 209, 235, 251]}, "(0, ζ, 0)": {"ζ = 0": [0, 0, 0, 55, 57, 59, 61, 71, 72, 76, 79, 87, 92, 96, 97, 101, 109, 112, 119, 125, 131, 146, 147, 155, 157, 159, 161, 162, 163, 165, 165, 176, 181, 208, 223, 253], "ζ = 1/2*": [25, 30, 42, 50, 58, 59, 60, 63, 67, 72, 75, 81, 91, 94, 100, 104, 110, 112, 119, 121, 133, 147, 149, 152, 158, 158, 159, 161, 162, 163, 168, 176, 181, 208, 229, 252], "ζ = 1": [43, 45, 51, 53, 53, 55, 57, 61, 62, 71, 81, 82, 83, 92, 100, 105, 108, 111, 112, 123, 136, 148, 149, 151, 157, 158, 159, 159, 160, 163, 170, 176, 181, 209, 235, 251]}, "(0, 0, ζ)": {"ζ = 0": [0, 0, 0, 55, 57, 59, 61, 71, 72, 77, 79, 87, 91, 96, 97, 101, 105, 112, 114, 119, 131, 147, 155, 156, 157, 157, 159, 161, 165, 165, 176, 181, 207, 207, 235, 235], "ζ = 1/4*": [17, 18, 33, 46, 51, 60, 61, 72, 74, 81, 81, 85, 90, 92, 99, 105, 105, 111, 114, 119, 130, 139, 154, 157, 158, 158, 159, 160, 165, 165, 177, 180, 209, 210, 234, 235], "ζ = 1/2": [33, 33, 35, 35, 60, 60, 62, 62, 75, 75, 86, 86, 94, 94, 105, 105, 109, 109, 114, 114, 129, 129, 156, 156, 158, 158, 159, 159, 165, 165, 179, 179, 211, 211, 234, 234]}}, "density_of_states": {"bin_width_cm-1": 20, "percent_of_modes": [0, 1, 6, 16, 15, 15, 6, 13, 13, 6, 5, 3, 0]}, "mean_frequency_cm-1": 123, "mean_frequency_by_element_cm-1": {"Sr": 101, "Cu": 113, "Sc": 174, "Te": 105, "Se": 143}, "debye_temperature_of_the_mean_frequency_K": 237, "widest_gap_cm-1": 0, "zero_point_energy_meV_per_atom": 22.9, "vibrational_free_energy_meV_per_atom": {"50 K": 22, "100 K": 16, "200 K": -9, "298 K": -46, "600 K": -202, "1000 K": -470}, "vibrational_entropy_J_per_K_mol_atoms": {"50 K": 5.7, "100 K": 16.2, "200 K": 31.1, "298 K": 40.6, "600 K": 57.7, "1000 K": 70.4}, "isochoric_heat_capacity_J_per_K_mol_atoms": {"50 K": 10.8, "100 K": 19.0, "200 K": 23.2, "298 K": 24.1, "600 K": 24.7, "1000 K": 24.9}, "isochoric_specific_heat_at_298_K_J_per_g_K": 0.273, "mean_on_site_force_constant_N_per_m": {"Sr": 57, "Cu": 56, "Sc": 87, "Te": 95, "Se": 104}, "rms_displacement_along_one_axis_at_298_K_Å": {"Sr": 0.108, "Cu": 0.126, "Sc": 0.099, "Te": 0.093, "Se": 0.093}, "rms_displacement_along_one_axis_at_0_K_Å": {"Sr": 0.046, "Cu": 0.053, "Sc": 0.05, "Te": 0.038, "Se": 0.042}, "rms_displacement_by_axis_at_298_K_Å": {"Sr": {"a": 0.097, "b": 0.113, "c": 0.114}, "Cu": {"a": 0.132, "b": 0.12, "c": 0.125}, "Sc": {"a": 0.094, "b": 0.098, "c": 0.105}, "Te": {"a": 0.093, "b": 0.092, "c": 0.094}, "Se": {"a": 0.091, "b": 0.097, "c": 0.09}}}, "ground_state": {"method": "r²SCAN+rVV10", "program": "dft", "energy_above_hull_meV_per_atom": 16, "magnetic_order": "none"}, "notes_on_the_results": {"notes": ["The zone's boundary is listed only where a wave doubles the cell. The softest mode there has 51% of its kinetic energy on Te, 15% on Sr, 13% on Se and 12% on Cu, and moves the atoms mostly along a.", "The spectrum has no gap wider than 6 cm⁻¹."]}, "run_times": {"this_property": ["r²SCAN+rVV10 single point, 55 runs: from 13 s (12 atoms, 192 k-points) to 1.7 min (24 atoms, 96 k-points) on 16 vCPUs (AMD EPYC), summing to 54 min.", "r²SCAN DFPT permittivity and Born charges with their ground state (12 atoms, 96 k-points, 324-point k-mesh for the density and further k-points of its own for the field's response): 4.2 min on 16 vCPUs (AMD EPYC).", "phonopy, phonon spectrum and thermal properties from given force constants (12 atoms): 3 s on 4 vCPUs (AMD EPYC).", "phonopy, phonon density of states from given force constants (12 atoms): 2 s on 4 vCPUs (AMD EPYC).", "phonopy, phonon dispersion from given force constants (12 atoms): 2 s on 4 vCPUs (AMD EPYC).", "Together these used 15 vCPU-hours."]}}